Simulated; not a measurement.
{"formula": "LaPd2Al", "space_group": "Pnma", "property": "relaxed structure and formation energy", "method": {"name": "r²SCAN", "program": "dft", "known_error": "On alloys and other crystals with few anions or none in our tests, it missed measured formation enthalpies by 0.05 eV per atom and volumes by 1.5% on average. Its competing phases and elements may have used any of our builds. Put on one zero, their energies agreed within 0.13 meV per atom in nine of ten, but about one magnetic run in fifty ended in another state."}, "notes": ["A learned potential took the relaxation's first steps, and DFT finished it. No distortion of lower symmetry was looked for, except any that an order of spins or orbitals brings, so the crystal may be unstable against one.", "The hull is built from a list of measured and predicted phases of these elements, in the same method. Most of those were relaxed by a learned potential and then loosely by DFT, which in a few left the potential's cell as it was.", "In our tests the cohesive energies of 22 transition metals missed by 0.4 eV per atom on average, and a compound carries its elements' errors in proportion.", "The states at the Fermi level are averaged over about 0.1 eV.", "The formation energy is relative to double hcp La, fcc Pd (ferromagnetic in r²SCAN, unlike the real metal; the moments lower that metal by about 10 meV per Pd atom) and fcc Al."], "values": {"formation_energy_eV_per_atom": -0.905, "energy_above_hull_meV_per_atom": 0, "cohesive_energy_eV_per_atom": 4.84, "band_gap_eV": 0.0, "states_at_fermi_level_per_eV_per_atom": 0.47, "unenhanced_sommerfeld_coefficient_mJ_per_K2_per_mol_of_atoms": 1.1, "density_g_per_cm3": 7.85, "volume_Å3_per_atom": 20.03, "magnetic_order": "none", "dimensions_of_bonding": 3, "is_polar": false, "nearest_neighbours_Å": {"Pd–Al": 2.58, "La–Pd": 3.05}, "neighbours": {"La": "8 Pd at 3.05 to 3.40 Å, 3 Al (1 at 3.23 and 2 at 3.24 Å) and 4 La (2 at 3.96 and 2 at 4.01 Å) [2 more Al at 3.73 Å]", "Pd": "3 Al (1 at 2.58, 1 at 2.61 and 1 at 2.68 Å), 4 Pd (1 at 2.76, 1 at 2.94 and 2 at 3.31 Å) and 4 La at 3.05 to 3.40 Å", "Al": "6 Pd (2 at 2.58, 2 at 2.61 and 2 at 2.68 Å) and 3 La (1 at 3.23 and 2 at 3.24 Å)"}, "shortest_distances_of_other_pairs_Å": {"Al–Al": 3.96}, "lowest_mixture_of_other_formulas": [{"formula": "LaPd3Al2", "space_group": "Pnma", "share_of_atoms": 0.75, "formation_energy_eV_per_atom": -0.915, "structure_is_from": "OQMD"}, {"formula": "LaPd", "space_group": "Cmcm", "share_of_atoms": 0.25, "formation_energy_eV_per_atom": -0.844, "structure_is_from": "the Materials Project"}], "energy_above_that_mixture_meV_per_atom": -8}, "structure": {"cell": {"a": 7.611, "b": 6.99, "c": 6.025}, "sites": [["La", "4c", 0.0325, 0.25, 0.1585], ["Pd", "8d", 0.1735, 0.0528, 0.5872], ["Al", "4c", 0.3774, 0.25, 0.8423]], "relaxed_in": "r²SCAN", "before_relaxation": {"source": "a calculated one from the Alexandria database", "space_group": "Pnma", "cell": {"a": 7.606, "b": 7.075, "c": 6.018}, "sites": [["La", "4c", 0.0318, 0.25, 0.1556], ["Pd", "8d", 0.1758, 0.0526, 0.5873], ["Al", "4c", 0.3799, 0.25, 0.8446]]}}, "notes_on_the_results": {"notes": ["Another structure of this formula, one built by analogy with a form of YPd₂Al, in space group P6_3/mmc, lies 2 meV per atom above the crystal, which counts as a tie, and its volume is about 4% larger.", "The relaxed crystal is itself among the listed phases, one built by analogy with a form of PrPd₂Al.", "No lower state came from starting with parallel or opposed spins."]}, "run_times": {"relaxation_and_ground_state": ["The learned potential PET-MAD, first guess at the structure, which DFT may not use (16 atoms): 14 s on 4 vCPUs (AMD EPYC).", "r²SCAN single point, 3 runs (16 atoms): from 27 s (108 k-points, light settings) to 38 s (36 k-points, spin-polarised) on 4 vCPUs (Intel Xeon), summing to 1.7 min.", "r²SCAN single point, 9 runs: from 6 s (16 atoms, 120 k-points, spin-polarised, light settings) to 42 s (32 atoms, 54 k-points, spin-polarised, light settings) on 16 vCPUs, summing to 2.6 min.", "r²SCAN relaxation (16 atoms, 120 k-points, 5 steps): 8 s on 16 vCPUs (AMD EPYC).", "r²SCAN single point with band energies (16 atoms, 160 k-points, bands at 148 k-points): 25 s on 16 vCPUs (Intel Xeon).", "Together these used 59 vCPU-minutes."]}}